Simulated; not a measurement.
{"formula": "Mg6RhPd2", "space_group": "P-3m1", "property": "orbital make-up of the electronic states", "method": {"name": "r²SCAN, with Löwdin's projections of the states", "program": "our DFT code", "known_error": "In our tests on 61 crystals, our DFT code and VASP agreed within 0.05 eV on a centre and 1 point on a share nine times in ten, but another choice of orbitals often changes a share by 10 to 60% of itself, and typically moves a centre by 0.1 eV, or by 0.3 for an early metal's d and 0.7 for a metal's p."}, "notes": ["Our DFT code projects the states on free atoms' orbitals, made orthogonal by Löwdin's method, and our own script averages over energy, so counts and shares are approximate.", "A shell's centre is the mean energy of the middle 80% of its filled states, over all its element's atoms, and its marks are the means around their 10% and 90% points. Its count includes its share of the bonds, so a formally empty shell has one too.", "Energies are from the Fermi level, and states are counted down to −12 eV. A shell may have gaps between its marks, so its centre is a mean and needn't be a level. Weight in a distant band can pull a mark far out, and the centre too.", "Densities of states are of both spins, and are converged to about 5%, except beside narrow peaks and in dips. Those at the Fermi level are averaged over about 0.1 eV, so beside a steep edge they take in its tail."], "caution": "Some of these results are doubtful; see the notes after them.", "structure": {"cell": {"a": 4.567, "c": 8.527}, "sites": [["Mg", "2c", 0, 0, 0.2985], ["Mg", "2d", "1/3", "2/3", 0.087], ["Mg", "2d", "1/3", "2/3", 0.4376], ["Rh", "1a", 0, 0, 0], ["Pd", "2d", "1/3", "2/3", 0.7622]], "relaxed_in": "r²SCAN", "starting_structure": "a calculated one from the Alexandria database"}, "values": {"filled_shells": {"Rh 4d": {"electrons_per_atom": 9.0, "centre_eV": -2.05, "lower_mark_eV": -3.6, "upper_mark_eV": -1.3}, "Pd 4d": {"electrons_per_atom": 9.7, "centre_eV": -3.32, "lower_mark_eV": -4.1, "upper_mark_eV": -2.2}}, "states_at_the_fermi_level_per_eV_per_atom": 0.41, "mean_states_per_eV_per_atom_in_ranges_from_the_fermi_level": {"−1.5 to 0 eV": 0.38, "−0.3 to 0 eV": 0.36, "0 to 0.3 eV": 0.37, "0 to 1.5 eV": 0.32}, "shares_at_the_fermi_level_percent": {"Rh 4d": 16, "Pd 4d": 10, "the rest": 74}, "states_at_the_fermi_level_per_eV_per_atom_of_its_element": {"Rh 4d": 0.57, "Pd 4d": 0.18}}, "ground_state": {"method": "r²SCAN", "program": "our DFT code", "energy_above_hull_meV_per_atom": 51, "magnetic_order": "none"}, "notes_on_the_results": {"notes": ["Within 1.5 eV of the Fermi level the density of states, per eV and atom and averaged over about 0.1 eV, is highest (1.11) at the lower end of that range. Within 1.5 eV of the Fermi level it is lowest (0.25) at −0.45 eV.", "The rest of the states lies in shells that aren't named, such as most elements' outer s, or in no orbital, as between the atoms. At the Fermi level it is so large that the named shells are a poor description. Most metals' empty p shells aren't projected on, so their neighbours' counts and shares take in part of that weight."]}, "run_times": {"this_property": ["Our DFT code, r²SCAN single point with density of states (9 atoms, 324 k-points, 2,312-point k-mesh for the density of states): 15 s on 16 vCPUs (AMD EPYC)."]}}